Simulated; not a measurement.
{"formula": "TlAsF6", "space_group": "R-3", "property": "Seebeck coefficient against doping and temperature", "of": {"carriers": "holes"}, "method": {"name": "Boltzmann equation at a constant relaxation time, on r²SCAN's bands with spin–orbit coupling", "program": "The DFT code and BoltzTraP2 26.3.1", "known_error": "In our only tests with gaps over 1 eV in r²SCAN, on three oxides and TiCoSb, whose gaps reach 2.2 eV, it fell short of all 14 measured coefficients, typically by a third."}, "notes": ["BoltzTraP2 interpolated the bands from 347 k-points that symmetry leaves distinct, and misses further points near the edges by about 1 meV.", "Each mass is that of one parabolic band with as many holes and the same conductivity or Seebeck coefficient.", "The values without an axis are for grains of all orientations side by side.", "While one sign of carrier conducts, the coefficient depends on how the relaxation time changes with energy, and not on its length. The second set of values has scattering in proportion to the density of states, which in doped crystals missed measurements by more, nearly always falling short, and sometimes had the wrong sign.", "Doping only moves the Fermi level in the static crystal's bands, which is crude at 10²¹ per cm³. Phonon drag and polarons are left out, and whether the crystal can be so doped or so heated isn't calculated.", "The remaining notes are on the crystal's structure and ground state.", "Without spin–orbit coupling, the gap in r²SCAN of a halide of Tl or Pb is typically about 10% too narrow.", "With spin–orbit coupling a gap in r²SCAN is usually too narrow, so it needn't be nearer the real one than the gap without."], "caution": "Some of these results are doubtful; see the notes after them.", "values": {"net_doping_per_cm3": [1e+18, 1e+19, 1e+20, 1e+21], "seebeck_coefficient_microvolt_per_K": {"300 K": [775, 577, 378, 182], "600 K": [825, 627, 428, 229], "900 K": [845, 647, 448, 248]}, "seebeck_coefficient_with_scattering_by_density_of_states_microvolt_per_K": {"300 K": [755, 557, 359, 164], "600 K": [843, 645, 447, 255], "900 K": [901, 702, 504, 310]}, "seebeck_coefficient_by_axis_microvolt_per_K": {"a": {"300 K": [781, 583, 384, 188], "600 K": [831, 632, 434, 234], "900 K": [849, 650, 452, 251]}, "c": {"300 K": [767, 569, 370, 173], "600 K": [818, 619, 421, 222], "900 K": [840, 641, 443, 243]}}, "conductivity_over_relaxation_time_1e18_per_ohm_m_s": {"300 K": [0.0071, 0.071, 0.7, 6.7], "600 K": [0.0057, 0.057, 0.56, 5.4], "900 K": [0.0048, 0.048, 0.47, 4.6]}, "conductivity_over_relaxation_time_by_axis_1e18_per_ohm_m_s": {"a": {"300 K": [0.006, 0.06, 0.6, 5.8], "600 K": [0.005, 0.05, 0.5, 4.8], "900 K": [0.0043, 0.043, 0.43, 4.2]}, "c": {"300 K": [0.0093, 0.093, 0.92, 8.6], "600 K": [0.0069, 0.069, 0.69, 6.5], "900 K": [0.0057, 0.057, 0.56, 5.4]}}, "fermi_level_below_the_valence_band_top_eV": {"300 K": [-0.18, -0.12, -0.06, 0.01], "600 K": [-0.41, -0.29, -0.17, -0.04], "900 K": [-0.64, -0.46, -0.28, -0.1]}, "conductivity_mass_in_electron_masses": {"300 K": [4.0, 4.0, 4.0, 4.2], "600 K": [5.0, 5.0, 5.0, 5.2], "900 K": [5.9, 5.9, 5.9, 6.2]}, "seebeck_mass_in_electron_masses": {"300 K": [8.8, 8.8, 8.8, 8.2], "600 K": [6.5, 6.5, 6.5, 6.2], "900 K": [5.1, 5.1, 5.0, 4.8]}, "highest_power_factor_over_relaxation_time_1e10_W_per_m_K2_s": {"300 K": 22, "600 K": 28, "900 K": 28}, "doping_at_that_power_factor_per_cm3": {"300 K": 1e+21, "600 K": 1e+21, "900 K": 1e+21}, "seebeck_coefficient_at_that_power_factor_microvolt_per_K": {"300 K": 182, "600 K": 229, "900 K": 248}, "gap_of_these_bands_eV": 5.34}, "structure": {"cell": {"a": 7.471, "c": 7.524}, "sites": [["Tl", "3a", 0, 0, 0], ["As", "3b", 0, 0, 0.5], ["F", "18f", 0.0585, 0.2118, 0.635]], "relaxed_in": "r²SCAN", "starting_structure": "a calculated one from the Materials Project"}, "ground_state": {"method": "r²SCAN", "program": "dft", "energy_above_hull_meV_per_atom": 0, "magnetic_order": "none"}, "notes_on_the_results": {"notes": ["The bands have a gap of 5.34 eV, against a gap of 5.45 eV without spin–orbit coupling.", "Within 0.3 eV of their top, the valence bands have maxima at a point near k = (0.18, 0.51, 0.54) (one valley). Here k is in the reciprocal axes of the conventional cell. Valleys with a barrier of under 15 meV between them count as one.", "The highest power factor is sought among the dopings of 10¹⁷ to 10²¹ per cm³ that give the coefficient the carriers' own sign, and leave the Fermi level within 0.5 eV of the gap. At 300, 600 and 900 K it is still rising at one of those limits."]}, "run_times": {"this_property": ["r²SCAN+SOC single point with band energies, 3 runs (8 atoms, 81 k-points): from 5 s (bands at 56 k-points) to 26 s (bands at 271 k-points) on 16 vCPUs, summing to 43 s.", "BoltzTraP2, band interpolation and Boltzmann transport (8 atoms, 2 bands, 347 irreducible k-points): 5 s on 4 vCPUs (AMD EPYC).", "BoltzTraP2, band interpolation and search for valleys (8 atoms, 2 bands, 347 irreducible k-points): 3 s on 4 vCPUs (AMD EPYC).", "Together these used 12 vCPU-minutes."]}}